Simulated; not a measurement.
{"material": "monolayer TiS₃ on Pd(111)", "family": "contacts to monolayer semiconductors", "design": {"channel": "TiS3", "contact": "Pd", "face": null}, "system": "monolayer TiS₃ on Pd(111)", "channel": "TiS₃", "contact": "Pd", "contact_structure": "fcc", "contact_face": "(111)", "method": "One unstrained sheet on a slab of the contact, relaxed in r²SCAN+rVV10 by our DFT code, with 0.1 eV of Gaussian smearing, from a structure that the learned potential PET-MAD had chosen and relaxed. The free sheet's HSE06 band edges, with spin–orbit shifts from r²SCAN in VASP, are placed by the electrostatic potential at the sheet's innermost atoms. The values are the cells' weighted mean.", "check_against_measurements": {"summary": "Against published spectra of 18 monolayers on clean conductors (such as those of Bruix et al.), hole barriers were 0.20 eV off (root mean square, and 0.64 at worst), and the change from one channel to another 0.13 eV off, while three monolayer transistors' electron barriers (Xing et al. and Liu et al.) were 0.16 to 0.63 eV under the calculated ones. The change from one contact to another is much less sure: in those spectra it was 0.23 eV off, no better than predicting no change (0.20), and in devices, mostly of thicker flakes that were calculated as one sheet, it was 0.34 eV off against 0.42, a gain that rests on one laboratory's series, with only 5 of 14 large calculated changes measured at half their size or more. One more measured contact gave no result, as its relaxation didn't settle. A later comparison, with one spectrum each of MoSSe, WSSe, PtTe₂, phosphorene, arsenene and PbI₂ (such as that of Sakano et al.), was worse: their hole barriers were 0.38 eV off (0.73 for phosphorene), and a change of channel 0.41 eV, against 0.73 for predicting none. Beyond those, only the dichalcogenides of Mo and W, PtSe₂, InSe and GaSe were compared. The other properties, the metallic compounds and most of the other contacts weren't.", "properties": {"electron barrier": {"bar": "missed, with an error of 0.23 eV in a change of contact in spectra, against 0.20 for predicting no change, though it met the bar in devices and, over all the spectra, for a change of channel", "least_change_taken_as_resolved": "0.45 eV"}, "hole barrier": {"bar": "missed, with an error of 0.23 eV in a change of contact in spectra, against 0.20 for predicting no change, though it met the bar in devices and, over all the spectra, for a change of channel", "least_change_taken_as_resolved": "0.45 eV"}}, "failed": {"a barrier's change between two contacts, against spectra": "an error in a change of 0.23 eV, against a bar of 0.40 and 0.20 for predicting no change, though it beat that against devices"}}, "limits": "This is an ideal, clean and static contact to an undoped sheet, unlike a metal that is evaporated straight onto one. The free sheet's edges are moved rigidly, which leaves out the contact's screening of the gap and the mixing of their states. Barriers read from transistors can be far lower. Only pure Fe, Co and Ni have spin, and no charge density wave is looked for. The sheet can shift one thin slab's work function by up to about 0.3 eV.", "caution": "Some of these results are doubtful; see the notes after them.", "definitions": "The electron barrier is the sheet's conduction edge less the Fermi level, and the hole barrier the Fermi level less its valence edge. The spacing is between the two facing planes of atoms. The work of separation parts the two without letting either relax.", "free_sheet": {"structure": "ZrSe₃ type", "lattice_A": [3.401, 5.006], "ionisation_energy_eV": 5.817, "electron_affinity_eV": 4.702}, "values": {"electron_barrier_eV": 0.387, "hole_barrier_eV": 0.729, "work_function_of_slab_underside_eV": 5.31, "vacuum_level_change_on_adding_sheet_eV": -0.171, "rigid_work_of_separation_J_per_m2": 1.931, "spacing_between_outer_planes_A": 2.153}, "cells": [{"contact_thickness": "4 planes", "contact_strains": [0.0317, -0.0202], "area_A2": 119.18, "weight": 0.5, "values": {"electron_barrier_eV": 0.405, "hole_barrier_eV": 0.71, "work_function_of_slab_underside_eV": 5.315, "vacuum_level_change_on_adding_sheet_eV": -0.154, "rigid_work_of_separation_J_per_m2": 1.962, "spacing_between_outer_planes_A": 2.15}, "largest_force_eV_per_A": 0.079, "structure_from_learned_potential": {"cell_A": [[-6.802, 5.006, 0.0], [-10.203, -10.012, 0.0], [0.0, 0.0, 28.679]], "symbols": ["Ti", "Ti", "S", "S", "S", "S", "S", "S", "Ti", "Ti", "S", "S", "S", "S", "S", "S", "Ti", "Ti", "S", "S", "S", "S", "S", "S", "Ti", "Ti", "S", "S", "S", "S", "S", "S", "Ti", "Ti", "S", "S", "S", "S", "S", "S", "Ti", "Ti", "S", "S", "S", "S", "S", "S", "Ti", "Ti", "S", "S", "S", "S", "S", "S", "Pd", "Pd", "Pd", "Pd", "Pd", "Pd", "Pd", "Pd", "Pd", "Pd", "Pd", "Pd", "Pd", "Pd", "Pd", "Pd", "Pd", "Pd", "Pd", "Pd", "Pd", "Pd", "Pd", "Pd", "Pd", "Pd", "Pd", "Pd", "Pd", "Pd", "Pd", "Pd", "Pd", "Pd", "Pd", "Pd", "Pd", "Pd", "Pd", "Pd", "Pd", "Pd", "Pd", "Pd", "Pd", "Pd", "Pd", "Pd", "Pd", "Pd", "Pd", "Pd", "Pd", "Pd", "Pd", "Pd", "Pd", "Pd", "Pd", "Pd", "Pd", "Pd", "Pd", "Pd", "Pd", "Pd", "Pd", "Pd", "Pd", "Pd", "Pd", "Pd"], "positions_A": [[-30.409, -9.66, 20.178], [-28.726, -7.185, 17.485], [-30.423, -8.189, 15.858], [-28.717, -8.653, 21.679], [-30.494, -6.08, 15.988], [-28.711, -5.675, 21.663], [-30.409, -7.164, 19.254], [-28.719, -9.662, 18.386], [-27.014, -9.659, 20.184], [-25.328, -7.168, 17.546], [-26.996, -8.294, 16.085], [-25.309, -8.639, 21.663], [-27.016, -6.188, 15.978], [-25.309, -5.671, 21.654], [-27.042, -7.159, 19.277], [-25.31, -9.661, 18.412], [-27.017, -4.651, 20.171], [-25.294, -2.135, 17.541], [-26.949, -3.256, 16.023], [-25.31, -3.636, 21.655], [-26.956, -1.143, 15.963], [-25.31, -0.673, 21.653], [-27.031, -2.148, 19.257], [-25.31, -4.649, 18.406], [-23.604, -9.66, 20.175], [-21.912, -7.156, 17.464], [-23.68, -8.17, 15.968], [-21.91, -8.645, 21.667], [-23.684, -6.058, 16.028], [-21.908, -5.67, 21.66], [-23.589, -7.156, 19.26], [-21.915, -9.662, 18.365], [-23.601, -4.652, 20.167], [-21.887, -2.117, 17.474], [-23.614, -3.125, 15.982], [-21.909, -3.634, 21.658], [-23.619, -1.015, 16.072], [-21.904, -0.663, 21.671], [-23.575, -2.144, 19.268], [-21.9, -4.644, 18.358], [-20.212, -4.651, 20.168], [-18.482, -2.137, 17.505], [-20.122, -3.215, 15.965], [-18.511, -3.645, 21.665], [-20.164, -1.102, 15.894], [-18.509, -0.676, 21.665], [-20.204, -2.144, 19.249], [-18.504, -4.646, 18.405], [-16.799, -4.653, 20.176], [-15.119, -2.161, 17.503], [-16.797, -3.23, 16.014], [-15.106, -3.634, 21.664], [-16.797, -1.083, 15.988], [-15.102, -0.662, 21.671], [-16.802, -2.148, 19.276], [-15.087, -4.646, 18.38], [0.013, -0.029, 13.875], [-2.279, 1.661, 13.754], [-2.47, -1.064, 13.74], [-4.534, 3.374, 13.724], [-4.722, 0.583, 13.729], [-4.909, -2.184, 13.686], [-5.093, -4.959, 13.732], [-6.979, 2.194, 13.719], [-7.153, -0.539, 13.797], [-7.345, -3.306, 13.746], [-7.536, -6.028, 13.755], [-9.469, 1.185, 13.803], [-9.648, -1.56, 13.718], [-9.842, -4.35, 13.898], [-10.023, -7.19, 13.832], [-12.094, -2.763, 13.736], [-12.297, -5.548, 13.781], [-14.54, -3.851, 13.776], [-15.431, -5.191, 11.501], [-10.896, -8.529, 11.501], [-7.684, 3.708, 11.501], [-13.163, -6.86, 11.501], [-3.149, 0.371, 11.501], [-3.338, -2.41, 11.501], [-10.329, -0.185, 11.501], [-5.416, 2.039, 11.501], [-5.605, -0.742, 11.501], [-5.794, -3.523, 11.501], [-12.786, -1.298, 11.501], [-7.873, 0.927, 11.501], [-8.062, -1.854, 11.501], [-8.251, -4.635, 11.501], [-8.44, -7.416, 11.501], [-10.518, -2.966, 11.501], [-10.707, -5.748, 11.501], [-12.974, -4.079, 11.501], [-13.856, -5.377, 9.26], [-9.321, -8.714, 9.26], [-6.109, 3.523, 9.26], [-11.589, -7.046, 9.26], [-1.575, 0.185, 9.26], [-8.566, 2.41, 9.26], [-8.755, -0.371, 9.26], [-3.842, 1.854, 9.26], [-4.031, -0.927, 9.26], [-4.22, -3.708, 9.26], [-11.211, -1.483, 9.26], [-6.298, 0.742, 9.26], [-6.487, -2.039, 9.26], [-6.676, -4.821, 9.26], [-13.667, -2.596, 9.26], [-8.944, -3.152, 9.26], [-9.132, -5.933, 9.26], [-11.4, -4.264, 9.26], [-12.282, -5.562, 7.0], [-14.549, -3.894, 7.0], [-4.535, 3.337, 7.0], [-10.014, -7.231, 7.0], [0.0, 0.0, 7.0], [-6.991, 2.225, 7.0], [-7.18, -0.556, 7.0], [-2.267, 1.669, 7.0], [-2.456, -1.112, 7.0], [-9.447, 1.112, 7.0], [-9.636, -1.669, 7.0], [-4.724, 0.556, 7.0], [-4.913, -2.225, 7.0], [-5.102, -5.006, 7.0], [-12.093, -2.781, 7.0], [-7.369, -3.337, 7.0], [-7.558, -6.118, 7.0], [-9.825, -4.45, 7.0]]}, "structure_after_dft": {"cell_A": [[-6.802, 5.006, 0.0], [-10.203, -10.012, 0.0], [0.0, 0.0, 28.679]], "symbols": ["Ti", "Ti", "S", "S", "S", "S", "S", "S", "Ti", "Ti", "S", "S", "S", "S", "S", "S", "Ti", "Ti", "S", "S", "S", "S", "S", "S", "Ti", "Ti", "S", "S", "S", "S", "S", "S", "Ti", "Ti", "S", "S", "S", "S", "S", "S", "Ti", "Ti", "S", "S", "S", "S", "S", "S", "Ti", "Ti", "S", "S", "S", "S", "S", "S", "Pd", "Pd", "Pd", "Pd", "Pd", "Pd", "Pd", "Pd", "Pd", "Pd", "Pd", "Pd", "Pd", "Pd", "Pd", "Pd", "Pd", "Pd", "Pd", "Pd", "Pd", "Pd", "Pd", "Pd", "Pd", "Pd", "Pd", "Pd", "Pd", "Pd", "Pd", "Pd", "Pd", "Pd", "Pd", "Pd", "Pd", "Pd", "Pd", "Pd", "Pd", "Pd", "Pd", "Pd", "Pd", "Pd", "Pd", "Pd", "Pd", "Pd", "Pd", "Pd", "Pd", "Pd", "Pd", "Pd", "Pd", "Pd", "Pd", "Pd", "Pd", "Pd", "Pd", "Pd", "Pd", "Pd", "Pd", "Pd", "Pd", "Pd", "Pd", "Pd"], "positions_A": [[-30.218, -9.306, 20.047], [-28.574, -6.868, 17.284], [-30.25, -8.201, 15.865], [-28.527, -8.304, 21.553], [-30.178, -5.544, 15.9], [-28.563, -5.342, 21.563], [-30.239, -6.821, 19.091], [-28.516, -9.316, 18.266], [-26.828, -9.313, 20.043], [-25.155, -6.832, 17.453], [-26.795, -7.972, 15.873], [-25.146, -8.295, 21.55], [-26.818, -5.632, 16.048], [-25.151, -5.319, 21.601], [-26.887, -6.823, 19.144], [-25.132, -9.309, 18.283], [-26.853, -4.304, 20.096], [-25.11, -1.761, 17.503], [-26.8, -2.906, 16.038], [-25.144, -3.281, 21.596], [-26.83, -0.747, 15.994], [-25.115, -0.3, 21.581], [-26.857, -1.799, 19.217], [-25.133, -4.293, 18.369], [-23.445, -9.312, 20.061], [-21.748, -6.816, 17.44], [-23.461, -7.871, 15.93], [-21.757, -8.31, 21.593], [-23.506, -5.698, 15.999], [-21.729, -5.307, 21.616], [-23.444, -6.808, 19.203], [-21.745, -9.298, 18.312], [-23.43, -4.3, 20.109], [-21.699, -1.72, 17.285], [-23.483, -2.877, 16.016], [-21.731, -3.268, 21.594], [-23.489, -0.554, 16.014], [-21.706, -0.291, 21.564], [-23.375, -1.777, 19.177], [-21.74, -4.311, 18.329], [-20.042, -4.296, 20.098], [-18.336, -1.785, 17.315], [-20.026, -3.045, 15.987], [-18.319, -3.268, 21.577], [-19.996, -0.454, 15.916], [-18.323, -0.33, 21.523], [-20.022, -1.779, 19.116], [-18.348, -4.303, 18.353], [-16.619, -4.29, 20.076], [-14.907, -1.836, 17.265], [-16.641, -3.134, 16.048], [-14.908, -3.259, 21.538], [-16.597, -0.598, 15.874], [-14.943, -0.321, 21.554], [-16.608, -1.794, 19.091], [-14.916, -4.3, 18.294], [-0.012, 0.043, 13.788], [-2.29, 1.762, 13.798], [-2.475, -0.988, 13.755], [-4.554, 3.399, 13.862], [-4.727, 0.629, 13.773], [-4.908, -2.163, 13.788], [-5.109, -4.965, 13.816], [-6.985, 2.28, 13.776], [-7.173, -0.453, 13.786], [-7.359, -3.248, 13.778], [-7.554, -6.05, 13.86], [-9.472, 1.242, 13.852], [-9.663, -1.568, 13.891], [-9.846, -4.365, 13.806], [-10.039, -7.151, 13.943], [-12.113, -2.755, 13.826], [-12.305, -5.525, 13.773], [-14.582, -3.826, 13.782], [-15.431, -5.191, 11.551], [-10.896, -8.529, 11.551], [-7.684, 3.708, 11.551], [-13.163, -6.86, 11.551], [-3.149, 0.371, 11.551], [-3.338, -2.41, 11.551], [-10.329, -0.185, 11.551], [-5.416, 2.039, 11.551], [-5.605, -0.742, 11.551], [-5.794, -3.523, 11.551], [-12.786, -1.298, 11.551], [-7.873, 0.927, 11.551], [-8.062, -1.854, 11.551], [-8.251, -4.635, 11.551], [-8.44, -7.416, 11.551], [-10.518, -2.966, 11.551], [-10.707, -5.748, 11.551], [-12.974, -4.079, 11.551], [-13.856, -5.377, 9.321], [-9.321, -8.714, 9.321], [-6.109, 3.523, 9.321], [-11.589, -7.046, 9.321], [-1.575, 0.185, 9.321], [-8.566, 2.41, 9.321], [-8.755, -0.371, 9.321], [-3.842, 1.854, 9.321], [-4.031, -0.927, 9.321], [-4.22, -3.708, 9.321], [-11.211, -1.483, 9.321], [-6.298, 0.742, 9.321], [-6.487, -2.039, 9.321], [-6.676, -4.821, 9.321], [-13.667, -2.596, 9.321], [-8.944, -3.152, 9.321], [-9.132, -5.933, 9.321], [-11.4, -4.264, 9.321], [-12.282, -5.562, 7.069], [-14.549, -3.894, 7.069], [-4.535, 3.337, 7.069], [-10.014, -7.231, 7.069], [0.0, 0.0, 7.069], [-6.991, 2.225, 7.069], [-7.18, -0.556, 7.069], [-2.267, 1.669, 7.069], [-2.456, -1.112, 7.069], [-9.447, 1.112, 7.069], [-9.636, -1.669, 7.069], [-4.724, 0.556, 7.069], [-4.913, -2.225, 7.069], [-5.102, -5.006, 7.069], [-12.093, -2.781, 7.069], [-7.369, -3.337, 7.069], [-7.558, -6.118, 7.069], [-9.825, -4.45, 7.069]]}}, {"contact_thickness": "5 planes", "contact_strains": [0.0317, -0.0202], "area_A2": 119.18, "weight": 0.5, "values": {"electron_barrier_eV": 0.368, "hole_barrier_eV": 0.747, "work_function_of_slab_underside_eV": 5.306, "vacuum_level_change_on_adding_sheet_eV": -0.188, "rigid_work_of_separation_J_per_m2": 1.899, "spacing_between_outer_planes_A": 2.155}, "largest_force_eV_per_A": 0.038, "structure_from_learned_potential": {"cell_A": [[-6.802, 5.006, 0.0], [-10.203, -10.012, 0.0], [0.0, 0.0, 30.926]], "symbols": ["Ti", "Ti", "S", "S", "S", "S", "S", "S", "Ti", "Ti", "S", "S", "S", "S", "S", "S", "Ti", "Ti", "S", "S", "S", "S", "S", "S", "Ti", "Ti", "S", "S", "S", "S", "S", "S", "Ti", "Ti", "S", "S", "S", "S", "S", "S", "Ti", "Ti", "S", "S", "S", "S", "S", "S", "Ti", "Ti", "S", "S", "S", "S", "S", "S", "Pd", "Pd", "Pd", "Pd", "Pd", "Pd", "Pd", "Pd", "Pd", "Pd", "Pd", "Pd", "Pd", "Pd", "Pd", "Pd", "Pd", "Pd", "Pd", "Pd", "Pd", "Pd", "Pd", "Pd", "Pd", "Pd", "Pd", "Pd", "Pd", "Pd", "Pd", "Pd", "Pd", "Pd", "Pd", "Pd", "Pd", "Pd", "Pd", "Pd", "Pd", "Pd", "Pd", "Pd", "Pd", "Pd", "Pd", "Pd", "Pd", "Pd", "Pd", "Pd", "Pd", "Pd", "Pd", "Pd", "Pd", "Pd", "Pd", "Pd", "Pd", "Pd", "Pd", "Pd", "Pd", "Pd", "Pd", "Pd", "Pd", "Pd", "Pd", "Pd", "Pd", "Pd", "Pd", "Pd", "Pd", "Pd", "Pd", "Pd", "Pd", "Pd", "Pd", "Pd", "Pd", "Pd", "Pd", "Pd", "Pd", "Pd"], "positions_A": [[-29.077, -10.208, 22.423], [-27.398, -7.716, 19.75], [-29.076, -8.787, 18.262], [-27.386, -9.189, 23.912], [-29.074, -6.638, 18.234], [-27.382, -6.216, 23.919], [-29.081, -7.703, 21.523], [-27.366, -10.201, 20.627], [-25.683, -10.208, 22.425], [-24.001, -7.735, 19.733], [-25.698, -8.74, 18.104], [-23.993, -9.2, 23.926], [-25.766, -6.63, 18.235], [-23.984, -6.223, 23.91], [-25.684, -7.713, 21.502], [-23.992, -10.21, 20.634], [-25.68, -5.202, 22.423], [-23.988, -2.701, 19.71], [-25.756, -3.715, 18.216], [-23.985, -4.187, 23.914], [-25.761, -1.603, 18.275], [-23.982, -1.214, 23.907], [-25.664, -2.7, 21.507], [-23.991, -5.204, 20.613], [-22.289, -10.207, 22.432], [-20.603, -7.718, 19.793], [-22.27, -8.843, 18.332], [-20.584, -9.187, 23.911], [-22.291, -6.736, 18.227], [-20.581, -6.22, 23.901], [-22.316, -7.708, 21.525], [-20.584, -10.209, 20.66], [-22.29, -5.2, 22.418], [-20.567, -2.685, 19.787], [-22.222, -3.806, 18.271], [-20.581, -4.185, 23.901], [-22.23, -1.693, 18.21], [-20.582, -1.222, 23.9], [-22.303, -2.698, 21.503], [-20.583, -5.199, 20.652], [-18.873, -5.202, 22.413], [-17.159, -2.666, 19.72], [-18.887, -3.675, 18.229], [-17.181, -4.185, 23.904], [-18.892, -1.565, 18.318], [-17.177, -1.212, 23.918], [-18.847, -2.694, 21.514], [-17.172, -5.195, 20.604], [-15.484, -5.202, 22.415], [-13.755, -2.687, 19.752], [-15.395, -3.765, 18.212], [-13.784, -4.194, 23.911], [-15.434, -1.652, 18.143], [-13.784, -1.223, 23.914], [-15.478, -2.694, 21.496], [-13.777, -5.196, 20.651], [0.001, 0.027, 15.98], [-2.255, 1.639, 15.967], [-2.428, -1.094, 16.044], [-4.549, 3.388, 15.987], [-4.746, 0.63, 16.052], [-4.924, -2.116, 15.967], [-5.118, -4.906, 16.15], [-6.987, 2.266, 15.936], [-7.171, -0.509, 15.983], [-7.371, -3.319, 15.986], [-7.575, -6.103, 16.03], [-9.422, 1.144, 15.995], [-9.614, -1.578, 16.003], [-9.816, -4.406, 16.027], [-10.015, -7.193, 15.973], [-12.101, -2.74, 16.08], [-12.27, -5.589, 16.123], [-14.562, -3.899, 16.002], [-15.431, -5.191, 13.747], [-10.896, -8.529, 13.747], [-7.684, 3.708, 13.747], [-13.163, -6.86, 13.747], [-3.149, 0.371, 13.747], [-3.338, -2.41, 13.747], [-10.329, -0.185, 13.747], [-5.416, 2.039, 13.747], [-5.605, -0.742, 13.747], [-5.794, -3.523, 13.747], [-12.786, -1.298, 13.747], [-7.873, 0.927, 13.747], [-8.062, -1.854, 13.747], [-8.251, -4.635, 13.747], [-8.44, -7.416, 13.747], [-10.518, -2.966, 13.747], [-10.707, -5.748, 13.747], [-12.974, -4.079, 13.747], [-13.856, -5.377, 11.5], [-9.321, -8.714, 11.5], [-6.109, 3.523, 11.5], [-11.589, -7.046, 11.5], [-1.575, 0.185, 11.5], [-8.566, 2.41, 11.5], [-8.755, -0.371, 11.5], [-3.842, 1.854, 11.5], [-4.031, -0.927, 11.5], [-4.22, -3.708, 11.5], [-11.211, -1.483, 11.5], [-6.298, 0.742, 11.5], [-6.487, -2.039, 11.5], [-6.676, -4.821, 11.5], [-13.667, -2.596, 11.5], [-8.944, -3.152, 11.5], [-9.132, -5.933, 11.5], [-11.4, -4.264, 11.5], [-12.282, -5.562, 9.26], [-14.549, -3.894, 9.26], [-14.738, -6.675, 9.26], [-10.014, -7.231, 9.26], [0.0, 0.0, 9.26], [-6.991, 2.225, 9.26], [-7.18, -0.556, 9.26], [-2.267, 1.669, 9.26], [-2.456, -1.112, 9.26], [-9.447, 1.112, 9.26], [-9.636, -1.669, 9.26], [-4.724, 0.556, 9.26], [-4.913, -2.225, 9.26], [-5.102, -5.006, 9.26], [-12.093, -2.781, 9.26], [-7.369, -3.337, 9.26], [-7.558, -6.118, 9.26], [-9.825, -4.45, 9.26], [-10.707, -5.748, 7.0], [-12.974, -4.079, 7.0], [-13.163, -6.86, 7.0], [-8.44, -7.416, 7.0], [-15.431, -5.191, 7.0], [-5.416, 2.039, 7.0], [-5.605, -0.742, 7.0], [-10.896, -8.529, 7.0], [-7.684, 3.708, 7.0], [-7.873, 0.927, 7.0], [-8.062, -1.854, 7.0], [-3.149, 0.371, 7.0], [-3.338, -2.41, 7.0], [-10.329, -0.185, 7.0], [-10.518, -2.966, 7.0], [-5.794, -3.523, 7.0], [-12.786, -1.298, 7.0], [-8.251, -4.635, 7.0]]}, "structure_after_dft": {"cell_A": [[-6.802, 5.006, 0.0], [-10.203, -10.012, 0.0], [0.0, 0.0, 30.926]], "symbols": ["Ti", "Ti", "S", "S", "S", "S", "S", "S", "Ti", "Ti", "S", "S", "S", "S", "S", "S", "Ti", "Ti", "S", "S", "S", "S", "S", "S", "Ti", "Ti", "S", "S", "S", "S", "S", "S", "Ti", "Ti", "S", "S", "S", "S", "S", "S", "Ti", "Ti", "S", "S", "S", "S", "S", "S", "Ti", "Ti", "S", "S", "S", "S", "S", "S", "Pd", "Pd", "Pd", "Pd", "Pd", "Pd", "Pd", "Pd", "Pd", "Pd", "Pd", "Pd", "Pd", "Pd", "Pd", "Pd", "Pd", "Pd", "Pd", "Pd", "Pd", "Pd", "Pd", "Pd", "Pd", "Pd", "Pd", "Pd", "Pd", "Pd", "Pd", "Pd", "Pd", "Pd", "Pd", "Pd", "Pd", "Pd", "Pd", "Pd", "Pd", "Pd", "Pd", "Pd", "Pd", "Pd", "Pd", "Pd", "Pd", "Pd", "Pd", "Pd", "Pd", "Pd", "Pd", "Pd", "Pd", "Pd", "Pd", "Pd", "Pd", "Pd", "Pd", "Pd", "Pd", "Pd", "Pd", "Pd", "Pd", "Pd", "Pd", "Pd", "Pd", "Pd", "Pd", "Pd", "Pd", "Pd", "Pd", "Pd", "Pd", "Pd", "Pd", "Pd", "Pd", "Pd", "Pd", "Pd", "Pd", "Pd"], "positions_A": [[-28.962, -9.914, 22.32], [-27.239, -7.439, 19.533], [-28.984, -8.678, 18.306], [-27.252, -8.876, 23.777], [-28.941, -6.313, 18.049], [-27.291, -5.935, 23.801], [-28.954, -7.406, 21.341], [-27.263, -9.923, 20.536], [-25.557, -9.916, 22.286], [-23.917, -7.455, 19.535], [-25.598, -8.808, 18.107], [-23.87, -8.917, 23.799], [-25.522, -6.132, 18.148], [-23.907, -5.955, 23.81], [-25.575, -7.43, 21.346], [-23.85, -9.921, 20.498], [-25.591, -4.919, 22.303], [-23.891, -2.427, 19.66], [-25.62, -3.492, 18.191], [-23.908, -3.918, 23.841], [-25.65, -1.299, 18.247], [-23.868, -0.912, 23.865], [-25.578, -2.414, 21.448], [-23.886, -4.903, 20.557], [-22.173, -9.924, 22.288], [-20.488, -7.432, 19.711], [-22.138, -8.497, 18.087], [-20.49, -8.903, 23.787], [-22.154, -6.231, 18.303], [-20.488, -5.932, 23.85], [-22.23, -7.429, 21.393], [-20.485, -9.92, 20.52], [-22.196, -4.916, 22.348], [-20.478, -2.394, 19.777], [-22.132, -3.528, 18.278], [-20.485, -3.894, 23.847], [-22.15, -1.364, 18.23], [-20.452, -0.918, 23.827], [-22.212, -2.411, 21.471], [-20.472, -4.903, 20.622], [-18.766, -4.91, 22.36], [-17.008, -2.354, 19.558], [-18.82, -3.441, 18.24], [-17.066, -3.879, 23.844], [-18.828, -1.276, 18.252], [-17.042, -0.901, 23.811], [-18.711, -2.4, 21.426], [-17.075, -4.92, 20.571], [-15.376, -4.91, 22.347], [-13.687, -2.384, 19.579], [-15.339, -3.661, 18.229], [-13.653, -3.887, 23.829], [-15.337, -1.066, 18.152], [-13.665, -0.943, 23.765], [-15.356, -2.392, 21.38], [-13.684, -4.924, 20.599], [-0.015, 0.064, 16.014], [-2.27, 1.69, 15.988], [-2.449, -1.036, 16.023], [-4.567, 3.449, 15.989], [-4.766, 0.672, 16.074], [-4.948, -2.134, 16.116], [-5.126, -4.925, 16.065], [-6.995, 2.285, 16.019], [-7.198, -0.516, 16.048], [-7.408, -3.32, 16.07], [-7.595, -6.088, 16.011], [-9.434, 1.196, 16.012], [-9.628, -1.598, 16.078], [-9.864, -4.389, 16.015], [-10.04, -7.174, 16.076], [-12.118, -2.72, 16.156], [-12.297, -5.54, 16.046], [-14.592, -3.816, 16.032], [-15.431, -5.191, 13.784], [-10.896, -8.529, 13.784], [-7.684, 3.708, 13.784], [-13.163, -6.86, 13.784], [-3.149, 0.371, 13.784], [-3.338, -2.41, 13.784], [-10.329, -0.185, 13.784], [-5.416, 2.039, 13.784], [-5.605, -0.742, 13.784], [-5.794, -3.523, 13.784], [-12.786, -1.298, 13.784], [-7.873, 0.927, 13.784], [-8.062, -1.854, 13.784], [-8.251, -4.635, 13.784], [-8.44, -7.416, 13.784], [-10.518, -2.966, 13.784], [-10.707, -5.748, 13.784], [-12.974, -4.079, 13.784], [-13.856, -5.377, 11.551], [-9.321, -8.714, 11.551], [-6.109, 3.523, 11.551], [-11.589, -7.046, 11.551], [-1.575, 0.185, 11.551], [-8.566, 2.41, 11.551], [-8.755, -0.371, 11.551], [-3.842, 1.854, 11.551], [-4.031, -0.927, 11.551], [-4.22, -3.708, 11.551], [-11.211, -1.483, 11.551], [-6.298, 0.742, 11.551], [-6.487, -2.039, 11.551], [-6.676, -4.821, 11.551], [-13.667, -2.596, 11.551], [-8.944, -3.152, 11.551], [-9.132, -5.933, 11.551], [-11.4, -4.264, 11.551], [-12.282, -5.562, 9.323], [-14.549, -3.894, 9.323], [-14.738, -6.675, 9.323], [-10.014, -7.231, 9.323], [0.0, 0.0, 9.323], [-6.991, 2.225, 9.323], [-7.18, -0.556, 9.323], [-2.267, 1.669, 9.323], [-2.456, -1.112, 9.323], [-9.447, 1.112, 9.323], [-9.636, -1.669, 9.323], [-4.724, 0.556, 9.323], [-4.913, -2.225, 9.323], [-5.102, -5.006, 9.323], [-12.093, -2.781, 9.323], [-7.369, -3.337, 9.323], [-7.558, -6.118, 9.323], [-9.825, -4.45, 9.323], [-10.707, -5.748, 7.077], [-12.974, -4.079, 7.077], [-13.163, -6.86, 7.077], [-8.44, -7.416, 7.077], [-15.431, -5.191, 7.077], [-5.416, 2.039, 7.077], [-5.605, -0.742, 7.077], [-10.896, -8.529, 7.077], [-7.684, 3.708, 7.077], [-7.873, 0.927, 7.077], [-8.062, -1.854, 7.077], [-3.149, 0.371, 7.077], [-3.338, -2.41, 7.077], [-10.329, -0.185, 7.077], [-10.518, -2.966, 7.077], [-5.794, -3.523, 7.077], [-12.786, -1.298, 7.077], [-8.251, -4.635, 7.077]]}}], "notes_on_the_results": {"notes": ["in the slab's own method the sheet's conduction edge lies at +0.02 eV from the Fermi level, so with 0.1 eV of smearing electrons enter that band and hold the Fermi level there; the electron barrier uses HSE06's edge with its spin–orbit shift, which lies at +0.37 eV from that one", "a bond in the sheet has changed by over 10%, so the barriers only say where the free sheet's edges would lie"]}, "run_times": ["starting structure from the learned potential PET-MAD, 2 runs (128 to 146 atoms): 106 to 156 s each on 16 vCPUs (AMD EPYC).", "r²SCAN+rVV10 relaxation in our DFT code, 2 runs (128 to 146 atoms): 2,526 to 4,700 s each on 60 vCPUs (AMD EPYC).", "r²SCAN+rVV10 single point in our DFT code, 2 runs (128 to 146 atoms): 260 to 406 s each on 60 vCPUs (AMD EPYC).", "r²SCAN+rVV10 single points on the whole and its two parts in our DFT code, 2 runs (128 to 146 atoms): 197 to 449 s each on 60 vCPUs (AMD EPYC)."]}